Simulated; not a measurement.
{"series": "Ir adatoms on Au(111), under strain", "what_changes": "the biaxial strain", "about": "These values are gathered from the members' own records, and the series may have further members that aren't given here. A pair of members is compared in the methods that have both. The methods disagree on it if two put it in opposite orders, each by more than any stated margin, and it's otherwise too close to tell if one is within that margin. Signs are counted likewise. A percentage is null where the mean size is within the margin. Agreement between methods doesn't show that they're right.", "quantities": [{"quantity": "barrier for hopping, in the easiest direction, in eV", "methods_and_checks": [{"for": ["3% of biaxial compression", "1.5% of biaxial compression", "1.5% of biaxial tension", "3% of biaxial tension"], "about": "Plane-wave PAW in the DFT code. Sites and paths were searched on a learned potential that was corrected to each member's first method, and were converged in every semilocal one, while any hybrid's values are single points. A barrier for hopping is the highest saddle on the lowest route that was found from the adatom's lowest site to a copy of it, less that site's energy. On flat faces, mostly of metals, r²SCAN+rVV10's barriers have a median error of 26% against 87 measurements, which misses our mark of 20%. No strained, capped, alloyed or partly covered metal was among them."}, {"for": ["no strain"], "about": "Plane-wave PAW in the DFT code. Sites and paths were searched on a learned potential that was corrected to each member's first method, and were converged in every semilocal one, while any hybrid's values are single points. A barrier for hopping is the highest saddle on the lowest route that was found from the adatom's lowest site to a copy of it, less that site's energy. On flat faces, mostly of metals, r²SCAN+rVV10's barriers have a median error of 26% against 87 measurements, which misses our mark of 20%."}], "members": [{"member": "3% of biaxial compression", "note": "Its own record lists a doubt.", "r²SCAN+rVV10": 0.159, "PBEsol": 0.124, "RPBE": 0.193}, {"member": "1.5% of biaxial compression", "note": "Its own record lists a doubt.", "r²SCAN+rVV10": 0.093, "PBEsol": 0.138, "RPBE": 0.098}, {"member": "no strain", "note": "Its own record lists a doubt.", "r²SCAN+rVV10": 0.115, "PBEsol": 0.159, "RPBE": 0.118}, {"member": "1.5% of biaxial tension", "note": "Its own record lists a doubt.", "r²SCAN+rVV10": 0.12, "PBEsol": 0.166, "RPBE": 0.13}, {"member": "3% of biaxial tension", "note": "Its own record lists a doubt, and the adatom is only metastable on the surface. A rearranged structure has an adsorption energy of -5.26 eV in r²SCAN+rVV10.", "r²SCAN+rVV10": 0.184, "PBEsol": 0.194, "RPBE": 0.156}], "agreement": {"margin": 0.02, "all methods": {"on_each_member's_sign": {"agree": 5, "disagree": 0}, "on_each_pair's_order": {"agree": 4, "disagree": 3, "too_close_to_tell": 3}}, "PBEsol against r²SCAN+rVV10": {"on_each_member's_sign": {"agree": 5, "disagree": 0}, "on_each_pair's_order": {"agree": 6, "disagree": 2, "too_close_to_tell": 2}, "mean_difference": 0.022, "mean_absolute_difference_as_percent_of_the_mean_size": 26.8, "mean_absolute_difference_in_changes_between_members_as_percent_of_their_mean_size": 87.2}, "RPBE against r²SCAN+rVV10": {"on_each_member's_sign": {"agree": 5, "disagree": 0}, "on_each_pair's_order": {"agree": 7, "disagree": 1, "too_close_to_tell": 2}, "mean_difference": 0.0048, "mean_absolute_difference_as_percent_of_the_mean_size": 11.9, "mean_absolute_difference_in_changes_between_members_as_percent_of_their_mean_size": 58.0}}}, {"quantity": "barrier for exchange with a surface atom, in eV", "methods_and_checks": [{"for": ["3% of biaxial compression", "1.5% of biaxial compression", "1.5% of biaxial tension", "3% of biaxial tension"], "about": "Plane-wave PAW in the DFT code. Sites and paths were searched on a learned potential that was corrected to each member's first method, and were converged in every semilocal one, while any hybrid's values are single points. In an exchange the adatom takes a surface atom's place, and that atom becomes the adatom. On flat faces, mostly of metals, r²SCAN+rVV10's barriers have a median error of 26% against 87 measurements, which misses our mark of 20%. No strained, capped, alloyed or partly covered metal was among them."}, {"for": ["no strain"], "about": "Plane-wave PAW in the DFT code. Sites and paths were searched on a learned potential that was corrected to each member's first method, and were converged in every semilocal one, while any hybrid's values are single points. In an exchange the adatom takes a surface atom's place, and that atom becomes the adatom. On flat faces, mostly of metals, r²SCAN+rVV10's barriers have a median error of 26% against 87 measurements, which misses our mark of 20%."}], "members": [{"member": "3% of biaxial compression", "note": "Its own record lists a doubt.", "r²SCAN+rVV10": 0.614, "PBEsol": 0.789, "RPBE": 0.428}, {"member": "1.5% of biaxial compression", "note": "Its own record lists a doubt.", "r²SCAN+rVV10": 0.636, "PBEsol": 0.808, "RPBE": 0.426}, {"member": "no strain", "note": "Its own record lists a doubt.", "r²SCAN+rVV10": 0.638, "PBEsol": 0.78, "RPBE": 0.422}, {"member": "1.5% of biaxial tension", "note": "Its own record lists a doubt.", "r²SCAN+rVV10": 0.579, "PBEsol": 0.73, "RPBE": 0.387}, {"member": "3% of biaxial tension", "note": "Its own record lists a doubt, and the adatom is only metastable on the surface. A rearranged structure has an adsorption energy of -5.26 eV in r²SCAN+rVV10.", "PBEsol": 0.06, "RPBE": 0.001}], "agreement": {"margin": 0.02, "all methods": {"on_each_member's_sign": {"agree": 4, "disagree": 0, "too_close_to_tell": 1}, "on_each_pair's_order": {"agree": 7, "disagree": 0, "too_close_to_tell": 3}}, "RPBE against PBEsol": {"on_each_member's_sign": {"agree": 4, "disagree": 0, "too_close_to_tell": 1}, "on_each_pair's_order": {"agree": 7, "disagree": 0, "too_close_to_tell": 3}, "mean_difference": -0.301, "mean_absolute_difference_as_percent_of_the_mean_size": 47.5, "mean_absolute_difference_in_changes_between_members_as_percent_of_their_mean_size": 42.7}, "r²SCAN+rVV10 against PBEsol": {"on_each_member's_sign": {"agree": 4, "disagree": 0}, "on_each_pair's_order": {"agree": 3, "disagree": 0, "too_close_to_tell": 3}, "mean_difference": -0.16, "mean_absolute_difference_as_percent_of_the_mean_size": 20.6, "mean_absolute_difference_in_changes_between_members_as_percent_of_their_mean_size": 49.4}}}, {"quantity": "adsorption energy, in eV", "methods_and_checks": ["Plane-wave PAW in the DFT code. Sites and paths were searched on a learned potential that was corrected to each member's first method, and were converged in every semilocal one, while any hybrid's values are single points. An adsorption energy is from the clean slab and the free atom, and is negative where the atom binds. Against 26 measured adsorption energies of metal atoms, nearly all on metals, r²SCAN+rVV10's median error is 26% (0.53 eV; always guessing the measured median gives 15%), and it binds too strongly in 21. That misses our mark of 10%."], "members": [{"member": "3% of biaxial compression", "note": "Its own record lists a doubt.", "r²SCAN+rVV10": -3.575, "PBEsol": -4.239, "RPBE": -3.063}, {"member": "1.5% of biaxial compression", "note": "Its own record lists a doubt.", "r²SCAN+rVV10": -3.547, "PBEsol": -4.275, "RPBE": -2.99}, {"member": "no strain", "note": "Its own record lists a doubt.", "r²SCAN+rVV10": -3.656, "PBEsol": -4.395, "RPBE": -3.07}, {"member": "1.5% of biaxial tension", "note": "Its own record lists a doubt.", "r²SCAN+rVV10": -3.802, "PBEsol": -4.486, "RPBE": -3.188}, {"member": "3% of biaxial tension", "note": "Its own record lists a doubt, and the adatom is only metastable on the surface. A rearranged structure has an adsorption energy of -5.26 eV in r²SCAN+rVV10.", "r²SCAN+rVV10": -4.009, "PBEsol": -4.641, "RPBE": -3.381}], "agreement": {"margin": 0.02, "all methods": {"on_each_member's_sign": {"agree": 5, "disagree": 0}, "on_each_pair's_order": {"agree": 8, "disagree": 1, "too_close_to_tell": 1}}, "PBEsol against r²SCAN+rVV10": {"on_each_member's_sign": {"agree": 5, "disagree": 0}, "on_each_pair's_order": {"agree": 9, "disagree": 1}, "mean_difference": -0.689, "mean_absolute_difference_as_percent_of_the_mean_size": 18.5, "mean_absolute_difference_in_changes_between_members_as_percent_of_their_mean_size": 24.2}, "RPBE against r²SCAN+rVV10": {"on_each_member's_sign": {"agree": 5, "disagree": 0}, "on_each_pair's_order": {"agree": 9, "disagree": 0, "too_close_to_tell": 1}, "mean_difference": 0.579, "mean_absolute_difference_as_percent_of_the_mean_size": 15.6, "mean_absolute_difference_in_changes_between_members_as_percent_of_their_mean_size": 25.1}}}]}